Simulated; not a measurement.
{"formula": "Fe2O(BO3)", "space_group": "Pmc2_1", "property": "relaxed structure and formation energy", "method": {"name": "r²SCAN+U (U = 2.5 eV on Fe)", "program": "dft", "known_error": "On oxides and halides with a U in our tests, it missed measured formation enthalpies by 0.03 eV per atom and volumes by 1% on average. Its competing phases and elements may have used any of our builds. Put on one zero, their energies agreed within 0.13 meV per atom in nine of ten, but about one magnetic run in fifty ended in another state."}, "notes": ["DFT took every step of the relaxation. No distortion of lower symmetry was looked for, except any that an order of spins or orbitals brings, so the crystal may be unstable against one.", "The hull is built from a list of measured and predicted phases of these elements, in the same method. Most of those were relaxed by a learned potential and then loosely by DFT, which in a few left the potential's cell as it was.", "The energies of the metals with a U, and of O₂, F₂ and Cl₂, each have a shift that is fitted to measured formation enthalpies.", "A label such as Fe1 counts that element's sites, in the structure's order.", "The formation energy is relative to Fe's fitted energy, α-rhombohedral B and O₂'s fitted energy.", "In our tests on oxides, the gap in r²SCAN with a U missed measured ones by 0.5 eV on average, and was about as often too wide as too narrow.", "r²SCAN+U can choose the wrong magnetic order, or give one to a crystal that really has none."], "caution": "Some of these results are doubtful; see the notes after them.", "structure": {"cell": {"a": 6.269, "b": 9.442, "c": 9.327}, "sites": [["Fe", "2a", 0, 0.0504, 0.0015], ["Fe", "2a", 0, 0.3209, 0.4916], ["Fe", "2b", 0.5, 0.0539, 1], ["Fe", "2b", 0.5, 0.3153, 0.4863], ["Fe", "4c", 0.2495, 0.1831, 0.7241], ["Fe", "4c", 0.257, 0.4443, 0.2073], ["B", "2a", 0, 0.3731, 0.941], ["B", "2b", 0.5, 0.3686, 0.9396], ["B", "4c", 0.2402, 0.1274, 0.2693], ["O", "2a", 0, 0.1356, 0.5779], ["O", "2a", 0, 0.2429, 0.8731], ["O", "2a", 0, 0.3833, 0.0867], ["O", "2a", 0, 0.4978, 0.8596], ["O", "2b", 0.5, 0.1375, 0.5861], ["O", "2b", 0.5, 0.2398, 0.8732], ["O", "2b", 0.5, 0.3756, 0.0854], ["O", "2b", 0.5, 0.5045, 0.3612], ["O", "4c", 0.2342, 0.1204, 0.124], ["O", "4c", 0.2346, 0.0054, 0.3502], ["O", "4c", 0.252, 0.2599, 0.3369], ["O", "4c", 0.2532, 0.3752, 0.6058]], "relaxed_in": "r²SCAN+U (U = 2.5 eV on Fe)", "before_relaxation": {"source": "a calculated one from the Materials Project", "space_group": "Pmc2_1", "cell": {"a": 6.213, "b": 9.557, "c": 9.293}, "sites": [["Fe", "2a", 0, 0.0565, 0], ["Fe", "2a", 0, 0.3205, 0.4965], ["Fe", "2b", 0.5, 0.0622, 0.9995], ["Fe", "2b", 0.5, 0.3099, 0.4887], ["Fe", "4c", 0.253, 0.1882, 0.7157], ["Fe", "4c", 0.2553, 0.4438, 0.2148], ["B", "2a", 0, 0.3733, 0.9419], ["B", "2b", 0.5, 0.3754, 0.9452], ["B", "4c", 0.2557, 0.1264, 0.274], ["O", "2a", 0, 0.1301, 0.594], ["O", "2a", 0, 0.2436, 0.8735], ["O", "2a", 0, 0.3833, 0.0892], ["O", "2a", 0, 0.4961, 0.8597], ["O", "2b", 0.5, 0.1326, 0.5821], ["O", "2b", 0.5, 0.2496, 0.8687], ["O", "2b", 0.5, 0.3713, 0.0915], ["O", "2b", 0.5, 0.4947, 0.374], ["O", "4c", 0.2499, 0.1228, 0.1265], ["O", "4c", 0.2529, 0.0006, 0.3495], ["O", "4c", 0.263, 0.2559, 0.3447], ["O", "4c", 0.2723, 0.3757, 0.609]]}}, "values": {"formation_energy_eV_per_atom": -2.003, "energy_above_hull_meV_per_atom": 15, "band_gap_eV": 0.3, "gap_is_direct": true, "least_direct_gap_eV": 0.3, "density_g_per_cm3": 4.49, "volume_Å3_per_atom": 9.86, "magnetic_order": "antiferromagnetic", "kind_of_order_is_decided_in_this_method": false, "net_moment_μB_per_formula_unit": 0.0, "dimensions_of_bonding": 3, "is_polar": true, "nearest_neighbours_Å": {"B–O": 1.36, "Fe–O": 1.9}, "neighbours": {"Fe1 and Fe4": "6 O at 1.90 to 2.18 Å [FeO₆ octahedron, uneven bonds, angles 81 to 102°]", "Fe2 and Fe6": "6 O at 1.93 to 2.22 Å [FeO₆ octahedron, uneven bonds, angles 80 to 107°]", "Fe3 and Fe5": "6 O at 1.98 to 2.24 Å [FeO₆ octahedron, uneven bonds, angles 80 to 103°]", "B1, B2 and B3": "3 O at 1.36 to 1.40 Å", "O1, O5 and O12": "4 Fe at 1.90 to 2.12 Å", "O2, O4, O6, O8, O10 and O11": "1 B at 1.37 to 1.40 Å and 3 Fe at 2.11 to 2.24 Å", "O3, O7 and O9": "1 B at 1.36 Å and 2 Fe at 1.97 to 2.12 Å"}, "shortest_distances_of_other_pairs_Å": {"Fe–Fe": 2.97}, "lowest_mixture_of_other_formulas": [{"formula": "Fe3O2(BO3)", "space_group": "Pbam", "share_of_atoms": 0.643, "formation_energy_eV_per_atom": -1.913, "structure_is_from": "the Materials Project"}, {"formula": "FeBO3", "space_group": "R-3c", "share_of_atoms": 0.357, "formation_energy_eV_per_atom": -2.195, "structure_is_from": "the Materials Project"}], "energy_above_that_mixture_meV_per_atom": 10, "lower_form_from_a_second_start": {"space_group": "Pc", "cell": {"a": 6.367, "b": 9.387, "c": 9.294, "beta": 90.04}, "sites": [["Fe", "2a", 0, 0.0508, 0], ["Fe", "2a", 0.0035, 0.319, 0.4794], ["Fe", "2a", 0.2506, 0.1856, 0.7253], ["Fe", "2a", 0.253, 0.4445, 0.2036], ["Fe", "2a", 0.499, 0.3143, 0.487], ["Fe", "2a", 0.5012, 0.0592, 0.9994], ["Fe", "2a", 0.7491, 0.4465, 0.2049], ["Fe", "2a", 0.7514, 0.1803, 0.7169], ["B", "2a", 0.2459, 0.1271, 0.2665], ["B", "2a", 0.5176, 0.372, 0.9388], ["B", "2a", 0.7568, 0.1286, 0.2643], ["B", "2a", 0.9859, 0.3732, 0.9374], ["O", "2a", 0.2335, 0.12, 0.12], ["O", "2a", 0.2352, 0.0026, 0.3474], ["O", "2a", 0.2663, 0.3682, 0.6109], ["O", "2a", 0.2687, 0.2576, 0.3338], ["O", "2a", 0.5154, 0.1303, 0.5885], ["O", "2a", 0.5172, 0.2426, 0.8681], ["O", "2a", 0.5176, 0.3753, 0.0852], ["O", "2a", 0.5205, 0.4997, 0.8629], ["O", "2a", 0.7379, 0.2584, 0.3331], ["O", "2a", 0.7382, 0.3675, 0.6196], ["O", "2a", 0.7649, 0.0022, 0.3426], ["O", "2a", 0.768, 0.1215, 0.1185], ["O", "2a", 0.985, 0.3842, 0.0836], ["O", "2a", 0.9846, 0.497, 0.8549], ["O", "2a", 0.9859, 0.2416, 0.8709], ["O", "2a", 0.988, 0.1325, 0.5881]]}}, "measured": ["Measured on Fe2BO4 (P21/c): volume 9.83 Å³/atom (diffraction)."], "notes_on_the_results": {"notes": ["A like structure relaxes to a lower minimum, which may have another magnetic order, so the kind of order isn't decided.", "Through their 6 O, Fe1, Fe3 and Fe6 each share edges with 4 Fe, and corners with 3 Fe (Fe–O–Fe 116 to 133°) and 5 B. Through their 6 O, Fe2, Fe4 and Fe5 each share edges with 6 Fe, and corners with 3 Fe (Fe–O–Fe 116 to 133°) and 3 B. Through its 3 O, each B shares corners with 8 Fe.", "Started from a learned potential's guess instead, DFT relaxes the crystal into another form, with space group Pc and 9.92 Å³ per atom, which is 12 meV per atom lower. That form is antiferromagnetic, with moments of up to 3.95 μB within atomic spheres.", "Neighbours in that form: Fe1, Fe5, Fe7 and Fe8 have 6 O at 1.91 to 2.16 Å [FeO₆ octahedron, uneven bonds, angles 78 to 100°]. Fe2, Fe3, Fe4 and Fe6 have 6 O at 1.96 to 2.32 Å [FeO₆ octahedron, uneven bonds, angles 78 to 107°]. B1, B2, B3 and B4 have 3 O at 1.36 to 1.39 Å. O1, O7, O12 and O13 have 1 B at 1.36 to 1.37 Å and 2 Fe at 1.96 to 2.12 Å. O2, O4, O6, O8, O9, O11, O14 and O15 have 1 B at 1.38 to 1.39 Å and 3 Fe at 2.08 to 2.32 Å. O3, O5, O10 and O16 have 4 Fe at 1.91 to 2.18 Å. The shortest Fe–Fe distance is 2.95 Å.", "The other values and the later notes are of the crystal, and not of that form.", "The crystal lies 15 meV per atom above another structure of this formula, one from the Materials Project in space group P2_1/c, which starts out like this one and relaxes to a lower minimum. That structure has a formation energy of −2.018 eV per atom and 9.9 Å³ per atom, and is listed with 56 atoms in its primitive cell. On its own mesh of k-points, that structure's gap is 1.2 eV in r²SCAN+U (a full calculation may find another magnetic order, and a gap that differs by about 1 eV).", "Occupations of the d shells' natural orbitals, out of 1 for each spin, with U = 2.5 eV on Fe: Fe1, majority 1.00 × 3, 0.99 × 2 and minority 0.26, 0.22, 0.12, 0.10, 0.08; Fe2, majority 1.00 × 3, 0.99 × 2 and minority 0.27, 0.24, 0.12 × 2, 0.07; Fe3, majority 1.00 × 3, 0.99, 0.98 and minority 0.95, 0.13, 0.07, 0.04, 0.03; Fe4, majority 1.00 × 3, 0.99 × 2 and minority 0.28, 0.23, 0.12, 0.09, 0.08. Other sites are left out.", "The electrons with a U may settle in several states, and this is the lowest that a search found in this cell.", "The band gap is direct, at the zone-boundary point k = (0.5, 0.5, 0.5). The conduction bands are as low at the zone-boundary point k = (0.5, 0.5, 0), to within 0.01 eV. Here k is in the reciprocal axes of the conventional cell."]}, "run_times": {"relaxation_and_ground_state": ["The learned potential PET-OMat, first guess at the structure, which DFT may not use (56 atoms): 15 s on 4 vCPUs (AMD EPYC).", "r²SCAN+U single point, 149 runs: from 19 s (56 atoms, 45 k-points, light settings) to 10 min (56 atoms, 54 k-points, spin-polarised, light settings) on 16 vCPUs (AMD EPYC), summing to 6.4 h.", "r²SCAN+U search for the lowest filling of the orbitals, 5 runs (spin-polarised, light settings): from 84 s to 35 min (both of those: 56 atoms, 8 k-points) on 16 vCPUs (AMD EPYC), summing to 81 min.", "r²SCAN+U relaxation, 17 runs (spin-polarised): from 1.9 min (56 atoms, 72 k-points, 2 steps) to 62 min (112 atoms, 20 k-points, 28 steps) on 16 vCPUs (AMD EPYC), summing to 2.9 h.", "r²SCAN+U single point, 4 runs (56 atoms, spin-polarised): from 8.9 min (54 k-points, light settings) to 25 min (72 k-points) on 32 vCPUs, summing to 63 min.", "r²SCAN+U single point, 14 runs (spin-polarised, light settings): from 2.8 min (56 atoms, 45 k-points) to 40 min (112 atoms, 24 k-points) on 16 vCPUs (AMD EPYC), summing to 2.4 h.", "r²SCAN+U single point, with its SCF unconverged, 3 runs (56 atoms, spin-polarised): from 13 min (45 k-points, light settings) to 39 min (72 k-points) on 16 vCPUs (AMD EPYC), summing to 71 min.", "r²SCAN+U relaxation, with its SCF unconverged (56 atoms, 45 k-points, spin-polarised): 14 min on 16 vCPUs (AMD EPYC).", "r²SCAN+U relaxation (56 atoms, 45 k-points, spin-polarised, 11 steps): 1.8 h on 32 vCPUs (AMD EPYC).", "r²SCAN+U single point with band energies, 2 runs (56 atoms, 72 k-points, spin-polarised): 99 s (bands at 24 k-points) and 3.0 min (bands at 66 k-points) on 16 vCPUs (AMD EPYC).", "Together these used 324 vCPU-hours."]}}